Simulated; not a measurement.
{"formula": "Cs2AcPaS4", "space_group": "P2/m", "property": "magnetic ground state among collinear orders", "method": {"name": "r²SCAN+rVV10", "program": "dft", "known_error": "On compounds of Ce, Yb and the actinides in our tests, it told rightly whether a magnet has a net moment or is an antiferromagnet in 29 of 41, and gave moments to 30 of 43 that have no magnetic order."}, "notes": ["The moments are spins alone, and a site's is that within a sphere whose radius is about 0.4 of its atom's shortest bond.", "The values with spin–orbit coupling rest on a further run, with no atom moved and the spins started along c. All the others leave it out.", "Few compounds of Pa have been made, so a missing competing phase is likelier than usual.", "A partly filled 5f shell has several states in r²SCAN, and a calculation can end in one that is up to 0.1 eV per atom above the lowest, with another gap and another ranking of the magnetic orders.", "The moments on protactinium are the spins alone, without the orbital moment, which opposes the spin and is usually as large or larger. The real moments on protactinium, and their order, may be quite different, or they may vanish.", "r²SCAN puts the filled 5f levels of protactinium too high and the empty ones too low, which can close a gap.", "r²SCAN+rVV10 can give a metal moments that are too large, or that the real one lacks, and can choose the wrong order."], "caution": "Some of these results are doubtful; see the notes after them.", "structure": {"cell": {"a": 7.445, "b": 4.261, "c": 8.434, "beta": 106.98}, "sites": [["Cs", "1a", 0, 0, 0], ["Cs", "1e", 0.5, 0.5, 0], ["Ac", "1f", 0, 0.5, 0.5], ["Pa", "1g", 0.5, 0, 0.5], ["S", "2m", 0.2497, 0, 0.6942], ["S", "2n", 0.2867, 0.5, 0.3126]], "relaxed_in": "r²SCAN+rVV10", "starting_structure": "a calculated one from the Alexandria database"}, "values": {"magnetic_order": "antiferromagnetic", "kind_of_order_is_decided_in_this_method": true, "net_moment_μB_per_formula_unit": 0.0, "site_moments_μB": {"Pa": [1.27, -1.27]}, "with_spin_orbit": {"sizes_of_spin_moments_μB": {"Pa": 1.14}}, "without_it_on_the_same_k_points": {"sizes_of_spin_moments_μB": {"Pa": 1.28}}, "list_of_orders": [{"order": "the ground state's order (spins opposed in none of the Pa–Pa pairs at 4.26 Å, none at 7.44 Å and all at 8.43 Å)", "energy_meV_per_magnetic_atom": -4.6}, {"order": "parallel spins", "energy_meV_per_magnetic_atom": 0}, {"order": "spins opposed in none of the Pa–Pa pairs at 4.26 Å, all at 7.44 Å and all at 8.43 Å", "energy_meV_per_magnetic_atom": 5.9}, {"order": "spins opposed in none of the Pa–Pa pairs at 4.26 Å, all at 7.44 Å and none at 8.43 Å", "energy_meV_per_magnetic_atom": 6.8}, {"order": "spins opposed in all of the Pa–Pa pairs at 4.26 Å, all at 7.44 Å and none at 8.43 Å", "energy_meV_per_magnetic_atom": 64}]}, "ground_state": {"method": "r²SCAN+rVV10", "program": "dft", "energy_above_hull_meV_per_atom": 48}, "notes_on_the_results": {"notes": ["By their coarse meshes of k-points, the list's energies can be several meV off.", "Spins are parallel out to 7.44 Å, and opposed in all of the Pa–Pa pairs at 8.43 Å and in none at 8.52 Å. The spins form alternating (001) layers, 8.1 Å apart.", "This is the lowest state found from ten collinear starts. The list's distances and energies, per Pa, are from rougher runs with fewer k-points, on the structure relaxed from parallel spins. With the full k-points, and relaxed only where that promised a gain, this state lies 4.3 meV per Pa below parallel spins. Relaxing this order promised next to no gain, so its structure is the one to which the parallel start relaxed. The list leaves out further states, from +29 up."]}}